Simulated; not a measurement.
{"formula": "Ba2CaAs2", "space_group": "P2_1/c", "property": "electric field gradients and quadrupole couplings", "method": {"name": "r²SCAN+rVV10", "program": "dft", "known_error": "In our tests on 74 crystals, 83 quadrupole couplings of various elements lay typically 10% from the measured ones, and within 25% four times in five, though small ones can be far off."}, "notes": ["The gradients are for atoms at rest. Vzz is the tensor's principal value of largest size. A coupling is the size of eQVzz/h, for the isotope's tabulated quadrupole moment Q (Stone, IAEA, INDC(NDS)-0833, 2021). A site's number counts its element's sites in the structure's order.", "The remaining notes are on the crystal's structure and ground state.", "The gap in r²SCAN+rVV10 is typically 20 to 30% too narrow, by our tests."], "caution": "Some of these results are doubtful; see the notes after them.", "values": {"sites": {"Ba1": {"Vzz_1e21_V_per_m2": 7.91, "asymmetry": 0.2, "isotope": "137Ba", "quadrupole_coupling_size_MHz": 45.1, "highest_NQR_line_MHz": 22.7}, "Ba2": {"Vzz_1e21_V_per_m2": 8.12, "asymmetry": 0.66, "isotope": "137Ba", "quadrupole_coupling_size_MHz": 46.3, "highest_NQR_line_MHz": 24.8}, "Ca": {"Vzz_1e21_V_per_m2": 1.19, "asymmetry": 0.3, "isotope": "43Ca", "quadrupole_coupling_size_MHz": 1.17, "highest_NQR_line_MHz": 0.249}, "As1": {"Vzz_1e21_V_per_m2": -2.91, "asymmetry": 0.87, "Vzz_axis": "towards a neighbouring Ca", "isotope": "75As", "quadrupole_coupling_size_MHz": 21.9, "highest_NQR_line_MHz": 12.3}, "As2": {"Vzz_1e21_V_per_m2": 4.15, "asymmetry": 0.88, "Vzz_axis": "at 70° to its shortest bond (to Ca)", "isotope": "75As", "quadrupole_coupling_size_MHz": 31.2, "highest_NQR_line_MHz": 17.5}}}, "structure": {"cell": {"a": 10.068, "b": 8.456, "c": 8.332, "beta": 97.47}, "sites": [["Ba", "4e", 0.0739, 0.2269, 0.0325], ["Ba", "4e", 0.3236, 0.6628, 0.9488], ["Ca", "4e", 0.376, 0.0947, 0.8499], ["As", "4e", 0.127, 0.563, 0.2397], ["As", "4e", 0.4034, 0.1077, 0.2012]], "relaxed_in": "r²SCAN+rVV10", "starting_structure": "a calculated one from the Alexandria database"}, "ground_state": {"method": "r²SCAN+rVV10", "program": "dft", "energy_above_hull_meV_per_atom": 4, "magnetic_order": "none"}, "notes_on_the_results": {"notes": ["By Löwdin's projections, As1's p orbital along the axis of Vzz holds 1.39 electrons, and the two across it 1.36 each on average; As2's p orbital along the axis of Vzz holds 1.38 electrons, and the two across it 1.41 each on average. These counts move charge from anions to cations, so they compare only between sites with like neighbours, and to about 0.03 electron. In our tests an imbalance of under 0.2 electron followed the gradient poorly.", "Where the asymmetry is near 1, Vzz's sign and axis say little."]}, "run_times": {"this_property": ["r²SCAN+rVV10 single point with electric field gradients (20 atoms, 60 k-points): 24 s on 16 vCPUs (AMD EPYC).", "r²SCAN+rVV10 single point (20 atoms, 60 k-points): 29 s on 16 vCPUs (AMD EPYC).", "Together these used 14 vCPU-minutes."]}}